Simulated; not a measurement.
{"formula": "AmMg3P3", "space_group": "P6_3/mmc", "property": "magnetic ground state among collinear orders", "method": {"name": "r²SCAN", "program": "dft", "known_error": "On compounds of Ce, Yb and the actinides in our tests, it told rightly whether a magnet has a net moment or is an antiferromagnet in 29 of 41, and gave moments to 30 of 43 that have no magnetic order."}, "notes": ["The moments are spins alone, and a site's is that within a sphere whose radius is about 0.4 of its atom's shortest bond.", "A label such as P2 counts that element's sites, in the structure's order.", "The values with spin–orbit coupling rest on a further run, with no atom moved and the spins started along c. All the others leave it out.", "Nearly all the compounds of Am from which the hull is built are copies of like elements' compounds, so a missing competing phase is likelier than usual.", "A partly filled 5f shell has several states in r²SCAN, and a calculation can end in one that is up to 0.1 eV per atom above the lowest, with another gap and another ranking of the magnetic orders. In our tests, r²SCAN's volumes for metals with moments on americium ran from 4 to 15% too large. In our tests against measurement, r²SCAN bound trivalent americium too weakly, by about 0.8 eV for each Am atom, and tetravalent by 0.4. So it can make americium divalent where it really isn't.", "The moments on americium are the spins alone, without the orbital moment. In trivalent americium, the usual kind, the orbital moment cancels the spin, so americium may really have no moment.", "DFT can miss strong correlation in the 5f bands of americium, so the real states at the Fermi level may be quite different.", "r²SCAN can give a metal moments that are too large, or that the real one lacks, and can choose the wrong order."], "caution": "Some of these results are doubtful; see the notes after them.", "values": {"magnetic_order": "antiferromagnetic", "kind_of_order_is_decided_in_this_method": false, "net_moment_μB_per_formula_unit": 0.0, "site_moments_μB": {"Am": [6.07, -6.07], "P2": [0.14, -0.14]}, "with_spin_orbit": {"sizes_of_spin_moments_μB": {"Am": 5.83}}, "without_it_on_the_same_k_points": {"sizes_of_spin_moments_μB": {"Am": 6.07}}, "list_of_orders": [{"order": "the ground state's order (spins opposed in none of the Am–Am pairs at 4.21 Å and all at 10.27 Å)", "energy_meV_per_magnetic_atom": -0.2}, {"order": "spins opposed in none of the Am–Am pairs at 4.21 Å and half at 10.27 Å", "energy_meV_per_magnetic_atom": -0.1}, {"order": "parallel spins", "energy_meV_per_magnetic_atom": 0}, {"order": "spins opposed in 1/3 of the Am–Am pairs at 4.21 Å and none at 10.27 Å", "energy_meV_per_magnetic_atom": 54}]}, "structure": {"cell": {"a": 4.214, "c": 20.543}, "sites": [["Am", "2a", 0, 0, 0], ["Mg", "2c", "1/3", "2/3", 0.25], ["Mg", "4f", "1/3", "2/3", 0.6289], ["P", "2d", "1/3", "2/3", 0.75], ["P", "4f", "1/3", "2/3", 0.0788]], "relaxed_in": "r²SCAN", "starting_structure": "a guess, made by putting other elements into another crystal's structure, with its cell estimated from like compounds, by learned potentials and a fit to DFT's volumes"}, "ground_state": {"method": "r²SCAN", "program": "dft", "energy_above_hull_meV_per_atom": 35}, "notes_on_the_results": {"notes": ["By their coarse meshes of k-points, the list's energies can be several meV off.", "The magnetic order is undecided, since the lowest states are too close to rank with confidence. One of them has a net moment of 6.0 μB per formula unit, and the values are for another. Spins are parallel out to 8.43 Å, and opposed in all of the Am–Am pairs at 10.27 Å and in all at 11.10 Å. The spins form alternating (001) layers, 10.3 Å apart.", "This is the lowest state found from eight collinear starts. The list's distances and energies, per Am, are from rougher runs with fewer k-points, on the structure relaxed from parallel spins. With the full k-points, and relaxed only where that promised a gain, this state lies 0.3 meV per Am below parallel spins. Relaxing this order promised next to no gain, so its structure is the one to which the parallel start relaxed. The list leaves out further states, from +87 up.", "Spin–orbit coupling takes the ground state's density of states at the Fermi level from 0.43 to 0.29 per eV per atom."]}}